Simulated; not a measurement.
{"step": "SiI2OCH3* → CH3O* + SiI2*", "face": "ZrSi₂(021)", "about": "Part of a network of reactions for the thermal atomic layer deposition of ZrSi2 on itself. The slab was cut from the crystal at rev-vdW-DF2's lattice (a = 3.698, b = 14.789, c = 3.674 Å), and is 8.9 Å thick, with its lowest 56% of atoms held and Si outermost. In rev-vdW-DF2 it had the lowest surface energy, by only 2.8%, of 36 endings of 9 low-index faces that aren't polar, each in its smallest cell, at chemical potentials midway between those of the film's equilibria with its two neighbouring solids. In rev-vdW-DF2's tests of this slab with Cl, CO and an adatom, a finer k-mesh than the energies' moved an energy of adsorption by up to 0.02 eV (1.3%), a wider cell (where the site was the same) by 0.03 eV (2.3%), and more held layers by 0.10 eV (7.1%), where the percentages are of those energies' mean size. By rev-vdW-DF2's static energies this ending would take up more Si even at the film's Si-poor limit, so a lone fragment here binds to a face that would probably be partly covered.", "method": "Plane-wave PAW DFT in our DFT code. rev-vdW-DF2 made the structures and vibrations, from starts that learned potentials proposed, and r²SCAN+rVV10, optB88-vdW and RPBE are single points on those structures. optB88-vdW is close kin to rev-vdW-DF2, so their agreement shows little, and RPBE has no dispersion, so it binds large fragments too weakly. A star marks what is adsorbed. Each fragment is alone in its cell on a clean face, where a film that grows is crowded and rough. Energies are electronic, with no zero-point energy unless they say so. The slab is Zr18Si36, with its lowest 30 atoms held, in a cell of 0.92 nm² by 25 Å, with a dipole correction. Its k-mesh is 2×2 shifted for structures and 3×3 for energies, which are extrapolated from a Gaussian smearing of 0.2 eV. Each energy had a search for lower electronic states. rev-vdW-DF2's also tested for a magnet, and the other methods have spin only where it found one. Wavenumbers are with the slab held still, so by the reduced mass the stretch of a bond to one of its atoms is too low, by up to about half where that atom is much the lighter. Reactants and products are each at their lowest found, and apart, from runs that aren't among those timed here. Atoms count as bonded within 1.22 times the sum of their covalent radii plus 0.1 Å, and hollows of different stacking aren't told apart.", "search": "The learned potential PET-MAD began 18 scans and 40 guesses with the bonds half made, and refined the lowest, which it also tried at 24 other places. Another learned potential climbed from 32 copies of the lowest tops. DFT tried 2 of the lowest paths, and a lower one may exist. Moves between sites and conformers are taken to be faster than the step. One calculator jumped between all these structures, which is the likely cause of any warning on its trajectory's energy.", "known_errors": ["Against 15 barriers of small molecules on Ru, Rh, Ir and NiAl, derived from measurements (three are those of functionals that match molecular beams, one of them RPBE), the mean absolute error was 0.41 eV (46% of the mean size) in rev-vdW-DF2, 0.50 (55%) in r²SCAN+rVV10, 0.35 (39%) in optB88-vdW and 0.16 (18%) in RPBE. On average rev-vdW-DF2 put the 7 from the gas 0.56 eV (77%) too low, the 5 splittings on the surface 0.29 eV (31%) too low and the 3 recombinations 0.28 eV (22%) too high. In rev-vdW-DF2, 29 differences between them of over 0.2 eV (0.87 on average) were 58% off, and 86% had the right sign. So rev-vdW-DF2 missed our pass mark (0.2 eV and 25%, with differences under 50% off and 85% right in sign). RPBE met it. Trends between faces are barely tested. No measured case had a halogen, a precursor or a large ligand, or was on Mo or a silicide.", "A random 162 steps were searched again on PET-MAD alone, about three times as hard and from another seed. In rev-vdW-DF2 its top was over 0.1 eV lower (about 14% of a typical barrier) in 24, and that much higher in 11. Only 10 of the lower ones were converged saddles that lead to the products, and those were at most 0.5 eV lower.", "As a test of the program alone, VASP made r²SCAN+rVV10 single points on the same structures for 1099 steps of smaller fragments without spin. Its barriers differed from our DFT code's by a mean 0.004 eV (0.6% of their mean size), and by at most 0.03."], "outcome": "The top is a saddle that was converged on DFT's forces, with a negative curvature along its mode. DFT relaxations from its two sides gave the structures before and after it. Those could stop at 0.05 eV/Å, so either may be a shelf and no true minimum.", "reaction_energy_eV": {"rev-vdW-DF2": -0.38, "r²SCAN+rVV10": -0.31, "optB88-vdW": -0.25, "RPBE": -0.33, "range": "0.13 eV, 41% of their mean size (0.13 eV without RPBE)", "signs": "agree"}, "in_rev-vdW-DF2": {"apart": {"SiI2OCH3*": "O to 1 Zr; Si to 1 Si and 1 Zr", "CH3O*": "O to 1 Si and 1 Zr", "SiI2*": "Si to 2 Si and 1 Zr; I to 1 Zr"}, "along_the_path": {"before": {"eV_against_the_top_on_the_structures_mesh": -0.15, "parting_O5–Si6_Å": 1.8, "bonded": "O to 1 Si; Si to 1 Si and 1 Zr; I to 1 Zr"}, "top": {"eV_against_the_top_on_the_structures_mesh": 0.0, "parting_O5–Si6_Å": 2.25, "bonded": "O to 1 Si; Si to 2 Si and 1 Zr; I to 1 Zr"}, "after": {"eV_against_the_top_on_the_structures_mesh": -1.03, "parting_O5–Si6_Å": 3.53, "bonded": "O to 1 Si and 1 Zr; Si to 2 Si and 1 Zr; I to 1 Zr"}}, "at_the_top": {"bonds_to_the_slab_Å": {"O5–Si(s)": [1.75], "Si6–Si(s)": [2.44, 2.67], "Si6–Zr(s)": [2.73], "I7–Zr(s)": [3.13]}, "own_bonds_Å": {"C1–H2": 1.1, "C1–H3": 1.1, "C1–H4": 1.1, "C1–O5": 1.44, "O5–Si6": 2.25, "Si6–I7": 2.71, "Si6–I8": 2.51}, "bader_charge_e": -1.0, "bader_charges_e": {"C1": 0.42, "H2": 0.02, "H3": 0.04, "H4": 0.02, "O5": -1.35, "Si6": 0.64, "I7": -0.38, "I8": -0.42}, "work_function_eV": {"clean": 4.95, "with_it": 4.75}, "d_band_centre_of_the_bonded_atoms_when_clean_eV": 1.29, "largest_move_of_a_slab_atom_Å": 0.19, "wavenumbers_cm-1": "118i 25 31 50 63 79 91 94 126 168 199 210 239 357 446 963 1108 1138 1402 1422 1437 2905 2981 3013", "structure_Å": "C1 0.00 0.00 2.02; H2 -0.43 1.01 1.91; H3 0.37 -0.12 3.04; H4 -0.76 -0.77 1.81; O5 1.13 -0.12 1.13; Si6 3.13 -1.13 1.22; I7 1.46 -3.16 1.89; I8 3.96 -0.38 3.47; Si(s) 1.19 -0.65 -0.55; Zr(s) 3.82 -0.34 -1.29; Si(s) 4.38 -2.91 0.10; Zr(s) 1.78 -3.43 -1.22"}}, "run_times": ["a search for a fragment's poses with the learned potential PET-MAD (62 atoms): 613 s on 16 vCPUs (Intel Xeon).", "a search for a step's saddles with the learned potential PET-MAD, 2 runs (62 atoms): 911 to 1,189 s each on 16 vCPUs (AMD EPYC, Intel Xeon).", "rev-vdW-DF2 search for a saddle and its ends in our DFT code, with the learned potential PET-MAD choosing the steps (62 atoms): 677 s on 16 vCPUs (AMD EPYC).", "rev-vdW-DF2 relaxation of a slab in our DFT code (54 atoms): 18 s on 16 vCPUs (AMD EPYC).", "rev-vdW-DF2 single point on a slab in our DFT code, with a search for lower electronic states, 3 runs (54 to 62 atoms): 11 to 310 s each on 16 vCPUs (AMD EPYC).", "r²SCAN+rVV10 single point on a slab in our DFT code, with a search for lower electronic states, 2 runs (54 to 62 atoms): 105 to 118 s each on 16 vCPUs (Intel Xeon).", "optB88-vdW single point on a slab in our DFT code, with a search for lower electronic states, 2 runs (54 to 62 atoms): 27 to 50 s each on 16 vCPUs (Intel Xeon).", "RPBE single point on a slab in our DFT code, with a search for lower electronic states, 2 runs (54 to 62 atoms): 16 to 40 s each on 16 vCPUs (AMD EPYC, Intel Xeon).", "searches for saddles and their ends with a learned potential, and not DFT (62 atoms): 19 s on one shared H100.", "rev-vdW-DF2 force constants of an adsorbate by finite differences in our DFT code, 2 runs (62 atoms): 225 to 301 s each on 16 vCPUs (Intel Xeon)."]}